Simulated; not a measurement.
{"formula": "FePt2Cu", "space_group": "I4/mmm", "property": "Bader charges", "method": {"name": "r²SCAN, with Bader's analysis of the density", "program": "our DFT code", "known_error": "In our tests on over 100 crystals, our DFT code's and VASP's mean charges of an element differed by 0.01 e in the median, and by about 0.3 e at most, in perchlorates, where our DFT code's match a calculation with all the electrons."}, "notes": ["A Bader charge is not an oxidation state: in a salt it's usually smaller, and in an alloy it also counts how the atoms share the space.", "Our own script averages the atoms' charges, and gives any maximum of the density on a bond between two like atoms of a non-metal or metalloid to those atoms.", "Electrons between the atoms, as in an electride, count as an atom's unless the density has a maximum there.", "The values leave out spin–orbit coupling.", "The remaining notes are on the crystal's structure and ground state.", "r²SCAN can give a metal moments that are too large, or that the real one lacks, and can choose the wrong order."], "values": {"mean_charges_e": {"Fe": 0.94, "Pt": -0.63, "Cu": 0.31}, "mean_basin_volumes_Å3": {"Fe": 9.6, "Pt": 17.4, "Cu": 10.3}}, "structure": {"cell": {"a": 3.933, "c": 7.08}, "sites": [["Fe", "2a", 0, 0, 0], ["Pt", "4d", 0, 0.5, 0.25], ["Cu", "2b", 0, 0, 0.5]], "relaxed_in": "r²SCAN", "starting_structure": "a calculated one from the Open Quantum Materials Database"}, "ground_state": {"method": "r²SCAN", "program": "our DFT code", "energy_above_hull_meV_per_atom": 0, "magnetic_order": "ferromagnetic"}, "run_times": {"this_property": ["Our DFT code, r²SCAN single point with Bader charges (4 atoms, 3,888 k-points, spin-polarised): 66 s on 4 vCPUs (AMD EPYC)."]}}